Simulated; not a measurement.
{"formula": "NbNiPt5", "space_group": "P4/mmm", "property": "Bader charges", "method": {"name": "r²SCAN, with Bader's analysis of the density", "program": "our DFT code", "known_error": "In our tests on over 100 crystals, our DFT code's and VASP's mean charges of an element differed by 0.01 e in the median, and by about 0.3 e at most, in perchlorates, where our DFT code's match a calculation with all the electrons."}, "notes": ["Sites are numbered by element in the order of the structure's list, and are given only where an element's atoms differ by 0.05 e or more.", "A Bader charge is not an oxidation state: in a salt it's usually smaller, and in an alloy it also counts how the atoms share the space.", "Our own script averages the atoms' charges, and gives any maximum of the density on a bond between two like atoms of a non-metal or metalloid to those atoms.", "Electrons between the atoms, as in an electride, count as an atom's unless the density has a maximum there.", "The values leave out spin–orbit coupling.", "The remaining notes are on the crystal's structure and ground state.", "r²SCAN can give a metal moments that are too large, or that the real one lacks, and can choose the wrong order."], "caution": "The crystal's structure or ground state is in some doubt; see the notes after the results.", "structure": {"cell": {"a": 3.959, "c": 6.947}, "sites": [["Nb", "1a", 0, 0, 0], ["Ni", "1d", 0.5, 0.5, 0.5], ["Pt", "1c", 0.5, 0.5, 0], ["Pt", "4i", 0, 0.5, 0.2792]], "relaxed_in": "r²SCAN", "starting_structure": "a calculated one from the Alexandria database"}, "values": {"mean_charges_e": {"Nb": 1.77, "Ni": 0.4, "Pt": -0.44}, "charges_of_unlike_sites_e": {"Pt1": -0.51, "Pt2": -0.42}, "mean_basin_volumes_Å3": {"Nb": 11.3, "Ni": 9.8, "Pt": 17.5}}, "ground_state": {"method": "r²SCAN", "program": "our DFT code", "energy_above_hull_meV_per_atom": 50, "magnetic_order": "ferromagnetic", "kind_of_order_is_decided_in_this_method": false}, "notes_on_the_results": {"notes": ["The remaining notes are on the crystal's structure and ground state.", "The magnetic order is undecided, since the lowest states are too close to rank with confidence."]}, "run_times": {"this_property": ["Our DFT code, r²SCAN single point with Bader charges (7 atoms, 784 k-points, spin-polarised): 2.3 min on 4 vCPUs (Intel Xeon)."]}}